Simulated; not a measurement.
{"formula": "Sb2Te3", "space_group": "R-3m", "property": "a dopant's or impurity's charge states, levels and formation energy", "of": {"defect": "Ni on Sb's site"}, "series": ["Guests on Sb's site in Sb2Te3 (R-3m)", "Ni on Sb's site in different crystals"], "results": {"r²SCAN+rVV10": {"method": {"name": "r²SCAN+rVV10 supercell at one k-point, searched from several starting structures in PBEsol, corrected for its size, and set against HSE06's band edges, with the energies of the states that are stable or nearly so from a larger supercell of 95 atoms at four k-points", "program": "VASP 6.6.1 for the supercells and the alignment of the band edges, and our DFT code for the host's permittivities, gap in HSE06 and competing phases, with our own scripts for the search, the relaxations and the size correction", "known_error": "As it's run here, against 45 measured levels of 3d metals on a site (19 in Si or Ge), this method was 0.21 eV off on average, or 17% of the gap (101% at worst), and mostly too high, where guessing mid-gap is 24% off. Any that it didn't find in the gap (8) count as at its edge. That missed our pass mark, since it often mistook the change from one guest to another. As it's run here, 30 levels of 3d metals were 0.19 eV from measured ones on average, or 22% of their mean depth, and mostly too high. Any that it didn't find in the gap (1) count as at its edge. For impurities of all sorts it missed our pass mark in Ge, since it lacked over a fifth of the levels and it often mistook the change from one guest to another: 29 levels were 24% of the gap off on average, and mostly too high. The tests of the method as it's run here weren't blind: the calculation, and our rules for which values count, were refined after results on those cases had been seen, though nothing was fitted to them. With earlier builds and no larger supercell, a blind test passed our mark on 28 levels of Ti to Cu, nearly all in tetrahedral semiconductors, whose depths were 0.18 eV from measured ones on average (21% of the mean depth), though both in gaps of over 3.5 eV were 0.8 eV too high. Formation energies were checked only for 8 interstitial 3d metals in Si, and were 0.43 eV (16%) from measured ones on average, and mostly too low.", "formation_energies": "They are VASP's, all lowered by 0.01 eV, which is our DFT code's difference from it on single points at a charge of −1, each with its own elements. That is because VASP's PAW files here are lighter."}, "values": {"host_band_gap_in_HSE06_eV": 0.43, "stable_charges": [0, -1, -3], "further_charges_may_be_stable": true, "transition_levels": [{"charges": "0/-1", "above_valence_band_eV": null, "below_conduction_band_eV": null}, {"charges": "-1/-3", "above_valence_band_eV": 0.42, "below_conduction_band_eV": 0.01}], "formation_energy_with_fermi_level_at_valence_band_top_eV": {"0": null, "-1": 0.88, "-2": 1.37, "-3": 1.72}, "formation_energy_with_fermi_level_in_mid_gap_eV": 0.66, "growth_for_these_energies": {"favours_the_defect": "most", "chemical_potentials_from_elements_at_0_K_eV": {"Ni": -0.52, "Sb": -0.17}, "in_equilibrium_with": ["solid NiTe₂ from the Materials Project", "solid Ni₂SbTe₂ from the Materials Project"]}, "unpaired_electrons": {"-1": 2, "-3": 0}}, "bader_charges": {"method": "Bader's partition of r²SCAN+rVV10's density in our DFT code, on VASP's structures and spins, in units of e. They are usually much smaller than formal charges.", "by_the_cell's_charge": {"−1": {"guest": 0.45, "atom_that_it_replaces": 0.59, "nearest_neighbours": [{"element": "Te", "count": 6, "mean_charge": -0.44, "in_the_perfect_crystal": -0.42}]}, "−3": {"guest": -0.04, "atom_that_it_replaces": 0.59, "nearest_neighbours": [{"element": "Sb", "count": 2, "mean_charge": 0.5, "in_the_perfect_crystal": 0.59}, {"element": "Te", "count": 4, "mean_charge": -0.39, "in_the_perfect_crystal": -0.38}]}}}, "second_code": {"method": "Our DFT code repeated the stable states in r²SCAN+rVV10 as single points on VASP's structures and spins, with its own PAW files and its own energies of the elements. It then searched each for a lower electronic state, with the spin free and the atoms held. The structures, the band edges, any change in a larger supercell and any hydrogen-like estimate are taken from the first calculation, so those aren't checked.", "levels_above_valence_band": {"(−1/−3)": {"VASP_eV": 0.42, "dft_eV": 0.45, "difference_as_percent_of_the_gap": 6.0}}, "formation_energy_from_the_elements_in_mid_gap": {"VASP_eV": 0.33, "dft_eV": 0.31, "difference_as_percent": -4.0}, "search_by_charge": {"−1": "It found no state more than 0.05 eV lower.", "−3": "It found no state more than 0.05 eV lower."}}}, "HSE06": {"method": {"name": "HSE06 supercell at one k-point, with the atoms relaxed from where r²SCAN+rVV10 left them after a search in PBEsol, and corrected for its size, with r²SCAN+rVV10's changes of energy in a larger supercell of 95 atoms at four k-points", "program": "Our DFT code, after the semilocal runs in VASP 6.6.1, with our own scripts for the search, the relaxations and the size correction", "known_error": "As it's run here, against 45 measured levels of 3d metals on a site (19 in Si or Ge), this method was 0.18 eV off on average, or 16% of the gap (101% at worst), where guessing mid-gap is 24% off. Any that it didn't find in the gap (7) count as at its edge. That missed our pass mark, since it often mistook the change from one guest to another. As it's run here, 30 levels of 3d metals were 0.18 eV from measured ones on average, or 21% of their mean depth. Any that it didn't find in the gap (5) count as at its edge. For impurities of all sorts it missed our pass mark in Ge, since it lacked over a fifth of the levels and it often mistook the change from one guest to another: 30 levels were 24% of the gap off on average, and mostly too high. The tests of the method as it's run here weren't blind: the calculation, and our rules for which values count, were refined after results on those cases had been seen, though nothing was fitted to them."}, "values": {"host_band_gap_eV": 0.47, "stable_charges": [0, -1, -2], "further_charges_may_be_stable": true, "transition_levels": [{"charges": "0/-1", "above_valence_band_eV": null, "below_conduction_band_eV": null}, {"charges": "-1/-2", "above_valence_band_eV": 0.47, "below_conduction_band_eV": 0.0}]}}, "DD-RSH-CAM": {"method": {"name": "DD-RSH-CAM supercell at one k-point, with the atoms relaxed from where r²SCAN+rVV10 left them after a search in PBEsol, and also from where the other hybrid did, and corrected for its size, with r²SCAN+rVV10's changes of energy in a larger supercell of 95 atoms at four k-points", "program": "Our DFT code, after the semilocal runs in VASP 6.6.1, with our own scripts for the search, the relaxations and the size correction", "known_error": "As it's run here, against 42 measured levels of 3d metals on a site (19 in Si or Ge), this method was 0.23 eV off on average, or 19% of the gap (89% at worst), where guessing mid-gap is 24% off. Any that it didn't find in the gap (7) count as at its edge. That missed our pass mark, since it often mistook the change from one guest to another. It gave no value for 3 more. As it's run here, 27 levels of 3d metals were 0.44 eV from measured ones on average, or 51% of their mean depth. We count that as a miss. Any that it didn't find in the gap (7) count as at its edge. It gave no value for 3 more, which may be the harder ones. For impurities of all sorts it missed our pass mark in Ge, since it lacked over a fifth of the levels and it often mistook the change from one guest to another: 30 levels were 23% of the gap off on average, and mostly too high. The tests of the method as it's run here weren't blind: the calculation, and our rules for which values count, were refined after results on those cases had been seen, though nothing was fitted to them."}, "values": {"host_band_gap_eV": 0.28, "stable_charges": [0, -1], "further_charges_may_be_stable": true, "transition_levels": [{"charges": "0/-1", "above_valence_band_eV": null, "below_conduction_band_eV": null}]}}}, "agreement": "The functionals r²SCAN+rVV10, HSE06 and DD-RSH-CAM agree that this defect can turn negative (an acceptor level), but not on its charges: in r²SCAN+rVV10 it is stable at a charge of 0, −1 and −3; in HSE06 at 0, −1 and −2; in DD-RSH-CAM at 0 and −1. A level counts here however deep it is, and needn't dope the crystal. Further charges may be stable in each. No level has a value in two of them. Levels that aren't settled in r²SCAN+rVV10, HSE06 and DD-RSH-CAM are left out of this comparison, and may differ more. These results aren't independent: the hybrids start from r²SCAN+rVV10's structures and spins, or from each other's, and try no other charge, and r²SCAN+rVV10 takes HSE06's band edges.", "formation_energy_from_the_elements_in_mid_gap": {"about": "The guest comes from its element at 0 K, and any atom that it replaces returns to its own, so no compound limits their chemical potentials. The Fermi level is in the middle of HSE06's gap, and each method has its own lowest charge there. The elements have r²SCAN's structures and magnetic orders in each method, but for weak moments and moves worth under 0.05 eV, and any change that r²SCAN found in a larger supercell is added in each. Unless it's noted otherwise, the r²SCAN and rev-vdW-DF2 values are VASP's, shifted by our DFT code's difference from it on single points in r²SCAN. The HSE06 value comes from the same code and supercells as its levels, with no dispersion forces. The rev-vdW-DF2 value comes from single points in VASP on r²SCAN's structures and spins, at each charge within 0.5 eV of the lowest in r²SCAN. HSE06's and rev-vdW-DF2's formation energies haven't been checked against measurements.", "r²SCAN+rVV10": {"program": "VASP, shifted towards our DFT code", "charge": -1, "energy_eV": 0.31}, "HSE06": {"no_value": "It isn't settled in this method."}, "rev-vdW-DF2": {"program": "VASP, shifted towards our DFT code", "charge": -1, "energy_eV": 0.65}, "agreement": {"on_the_sign": "they agree", "spread_eV": 0.34, "spread_as_percent_of_the_mean_size": 71}}, "explaining_quantities": {"about": "These are for the first supercell, and the charges that came out stable, except those whose energy is only an estimate. Each functional relaxes from the last one's structure, and stops once it's predicted to gain under 8 meV more (16 in r²SCAN, after its first step), so distances may be a few hundredths of an Å off its own minimum, or still the last one's. One k-point can split bonds that should be equal, by as much as 6% for a soft centre in a narrow gap, and so a splitting of that size doesn't show a real distortion. A guest's move off its site may be false too. Orbitals are Kohn–Sham ones at the supercell's one k-point, which misses the band edges, and count from that functional's own valence-band top with no correction for the cell's charge, so they aren't transition levels. The nearest atoms needn't all be bonded.", "host_band_edges_on_r²SCAN+rVV10's_structure_with_the_mean_potentials_aligned": {"r²SCAN+rVV10": {"valence_band_top_eV": 0.0, "conduction_band_bottom_eV": 0.26}, "HSE06": {"valence_band_top_eV": -0.16, "conduction_band_bottom_eV": 0.27}}, "host_static_permittivity_in_r²SCAN_principal_values": [32.1, 232.4, 232.4], "r²SCAN+rVV10": {"moments_and_shares": "within VASP's atomic spheres", "nearest_atoms_of_the_replaced_atom_Å": {"Te": [2.98, 3.01, 3.02, 3.16, 3.17, 3.17]}, "by_charge": {"-1": {"nearest_atoms_Å": {"Te": [2.71, 2.74, 2.77, 2.86, 2.87, 2.9]}, "guest_off_its_site_Å": 0.23, "largest_move_of_a_host_atom_Å": 0.48, "the_cell's_moment_μB": 2, "moment_on_the_guest_μB": 1.21, "highest_filled_orbital": {"eV": -0.31, "percent_on_the_guest": 2}, "lowest_empty_orbital": {"eV": 0.34, "percent_on_the_guest": 48}}, "-3": {"nearest_atoms_Å": {"Sb": [2.53, 2.57], "Te": [2.54, 2.62, 2.64, 2.65]}, "guest_off_its_site_Å": 2.59, "largest_move_of_a_host_atom_Å": 0.19, "the_cell's_moment_μB": 0, "highest_filled_orbital": {"eV": -0.24, "percent_on_the_guest": 10}, "lowest_empty_orbital": {"eV": 0.45, "percent_on_the_guest": 4}}}}, "HSE06": {"moments_and_shares": "Hirshfeld's and Voronoi's, in our DFT code", "nearest_atoms_of_the_replaced_atom_Å": {"Te": [2.97, 3.0, 3.0, 3.15, 3.16, 3.16]}, "by_charge": {"-1": {"nearest_atoms_Å": {"Te": [2.73, 2.76, 2.78, 2.88, 2.89, 2.91]}, "guest_off_its_site_Å": 0.22, "largest_move_of_a_host_atom_Å": 0.42, "the_cell's_moment_μB": 2, "moment_on_the_guest_μB": 1.41, "highest_filled_orbital": {"eV": -0.3, "percent_on_the_guest": 1}, "lowest_empty_orbital": {"eV": 0.65, "percent_on_the_guest": 1}}, "-2": {"nearest_atoms_Å": {"Te": [2.67, 2.72, 2.73, 2.95, 3.11, 3.33]}, "guest_off_its_site_Å": 0.18, "largest_move_of_a_host_atom_Å": 0.32, "the_cell's_moment_μB": 1, "moment_on_the_guest_μB": 0.94, "highest_filled_orbital": {"eV": -0.17, "percent_on_the_guest": 28}, "lowest_empty_orbital": {"eV": 0.68, "percent_on_the_guest": 1}}}}, "DD-RSH-CAM": {"moments_and_shares": "Hirshfeld's and Voronoi's, in our DFT code", "nearest_atoms_of_the_replaced_atom_Å": {"Te": [2.98, 3.01, 3.01, 3.16, 3.17, 3.17]}, "by_charge": {"-1": {"is_settled": false, "nearest_atoms_Å": {"Te": [2.82, 2.84, 2.86, 2.95, 2.96, 2.98]}, "guest_off_its_site_Å": 0.19, "largest_move_of_a_host_atom_Å": 0.32, "the_cell's_moment_μB": 2, "moment_on_the_guest_μB": 1.78, "highest_filled_orbital": {"eV": -0.32, "percent_on_the_guest": 1}, "lowest_empty_orbital": {"eV": 0.47, "percent_on_the_guest": 1}}}}}, "structure": {"host": {"relaxed_in": "r²SCAN+rVV10", "relaxed_by": "our DFT code", "cell": {"a": 4.286, "c": 30.922}, "sites": [["Sb", "6c", 0, 0, 0.3973], ["Te", "3a", 0, 0, 0], ["Te", "6c", 0, 0, 0.2145]], "starting_structure": "a measured one from the Crystallography Open Database"}, "defect_in_r²SCAN+rVV10": {"supercell_vectors_Å": [[10.716, -3.712, 0.0], [-4.286, 2.475, -10.307], [0.0, 14.849, 0.0]], "the_16_nearest_atoms_from_the_guest_by_charge_Å": {"-1": [["Te", 0.01, 2.17, 1.62], ["Te", 1.91, -1.06, 1.65], ["Te", -1.93, -1.1, 1.65], ["Te", 0.04, -2.3, -1.71], ["Te", -2.0, 1.2, -1.68], ["Te", 2.04, 1.2, -1.67], ["Sb", -2.07, -3.63, 0.18], ["Sb", -4.21, 0.02, 0.18], ["Sb", 2.15, -3.64, 0.18], ["Sb", -2.1, 3.67, 0.23], ["Sb", 4.24, 0.03, 0.23], ["Sb", 2.14, 3.69, 0.23], ["Sb", -2.11, -1.19, -3.8], ["Sb", 0.03, 2.52, -3.75], ["Sb", 2.19, -1.19, -3.77], ["Te", -4.27, -2.43, -1.78]], "-3": [["Sb", -2.07, -1.36, -0.52], ["Te", 0.21, -0.05, -2.53], ["Sb", 0.14, 2.53, -0.42], ["Te", 0.1, -2.36, 1.14], ["Te", -1.99, 1.15, 1.3], ["Te", 2.11, 1.13, 1.14], ["Te", 0.13, -0.02, 4.19], ["Sb", 0.13, -4.8, -0.51], ["Sb", -4.21, 2.36, -0.39], ["Sb", -1.96, 1.2, -4.29], ["Sb", 4.28, 2.32, -0.52], ["Te", -4.22, -0.01, -2.5], ["Te", -2.06, 3.72, -2.46], ["Te", 2.23, -3.67, -2.49], ["Te", 2.25, 3.69, -2.48], ["Te", -2.08, -3.77, -2.51]]}}}, "notes": {"on all the methods": ["Charges from +1 to −3 were calculated, in a supercell of 50 atoms whose images lie 11.3 Å apart. There, at one mean-value k-point, away from Γ, VASP relaxed 74 defect structures with PBEsol, and then, with r²SCAN+rVV10, the best at each charge that the defect held. A relaxation stops, often at its first step in the second functional, once it is predicted to gain under 4 meV more in the first or 8 meV in the second (16 after its first step), and that gain is counted. One that runs out of steps may have up to 50 meV left. The size correction (after Kumagai and Oba) uses a static permittivity of 32 to over 200 by axis. Across a direct gap of only 0.29 eV that permittivity may be too large, and so the correction too small. It may also be unconverged. Of the structures in PBEsol, 28 began from random distortions, at charges of −1, −2 and −3. Where PBEsol left other forms near the best there, the lowest few were relaxed in r²SCAN+rVV10 too. Last, six in PBEsol began from the best structure of a nearby charge. That stage, with its finds carried to nearby charges, lowered the first supercell's own state by 0.13 eV at −3.", "Only the nearest neighbours are listed, so longer bonds may be left out.", "Every value leaves out spin–orbit coupling, which in r²SCAN+rVV10 narrows the host's gap by 0.16 eV (59%).", "The host was relaxed with its symmetry kept. On a coarser k-mesh that both codes took, VASP's gap with the supercell's PAW files differs from our DFT code's in HSE06 by −0.080 eV (−18.4%), and in DD-RSH-CAM by −0.078 eV (−27.9%). The conduction-band bottom is set by our DFT code's gap, so depths below it from VASP's cells would change by as much against VASP's own.", "DD-RSH-CAM's share of exact exchange comes from the electronic permittivity in r²SCAN, and wasn't made self-consistent. Fitted to the screening in the random-phase approximation on r²SCAN's bands, its inverse range is 1.18 Å⁻¹.", "Spin–orbit coupling closes the host's gap in r²SCAN, or nearly does, and may invert its bands, so that gap's change may understate how far the edges move.", "The search can still miss a lower structure. In 91 settled defects of a random sample, twelve further random starting structures at each charge that they held lowered the least energy at some Fermi level by over 0.1 eV in 11, in r²SCAN's first supercell. The median of those falls was 0.4 eV (17% of the gap), and the largest 1.9 eV. Counting unstable charges too, 27 of 424 states fell by over 0.1 eV. This record's values include no such further random structures.", "At a charge of −3, the stage with random starts replaced the search's earlier state, for a gain of under 0.5 eV. That earlier state didn't go on to any larger supercell or hybrid, where it could be the lower. ", "To scale any error here, 0.1 eV is 23% of this crystal's gap in HSE06. The tests and other runs of ours that the methods' notes cite mostly used earlier builds of the programs."], "on r²SCAN+rVV10": ["Aligned by the mean electrostatic potential, HSE06's valence-band top lies 0.16 eV below r²SCAN+rVV10's, and its conduction-band bottom 0.02 eV above r²SCAN+rVV10's, whose gap is 0.26 eV with the supercell's settings. Unless it is said below, a deep level stays put while those edges move, so its depth changes by that edge's shift.", "With r²SCAN+rVV10, VASP also relaxed the states that are stable or nearly so in a larger supercell, of 95 atoms whose images lie 14.9 Å apart, and corrected them likewise. That changed their energies by +0.05 eV at −1, +0.08 eV at −2 and +0.25 eV at −3. In that cell they and the perfect crystal were last relaxed with four k-points in place of one, which by itself changed their energies by up to 0.16 eV. The results include those changes, while the structures are the first cell's. Any other charge takes the change of the nearest one that was repeated. Counting from the valence-band top, the first cell alone gave (0/−1) not settled; (−1/−3) at 0.32 eV.", "The level (0/−1) isn't given: a further hole may well be held like the one before it, but this method can't show how deeply. The level (−1/−3) takes more than one electron at once, but there the charge −2 lies 0.07 eV higher, so near that a negative U isn't shown. It isn't known whether the defect can turn positive.", "At a charge of −1, with two unpaired electrons and 72% of the atoms' spin on one Ni, it has 6 Te at 2.71 to 2.90 Å, where Sb had 6 Te at 3.00 to 3.17 Å. At a charge of −3, it has 2 Sb at 2.53 to 2.57 Å and 4 Te at 2.54 to 2.65 Å, where Sb had 6 Te at 3.00 to 3.17 Å (of which 3 Te are now 4.97 to 5.08 Å away), and lies 2.6 Å off the site.", "Where Ni has a partly filled d or f shell, its levels are less sure, since r²SCAN misplaces such a shell. That near the conduction-band bottom, and at so high a charge, (−1/−3) may not lie in the gap at all, given the error of the correction for the cell's size.", "These further numbers aren't settled. A state at a charge of 0 isn't counted, since some of the charge is in a band. If it is counted, then by r²SCAN+rVV10's own states, at +1, 0, −1, −2 and −3, (0/−1) lies 0.29 eV inside the valence band. A carrier in a wide orbital is counted from its band edge there, and moves with it from r²SCAN to HSE06. The energy of so spread a hole depends on the cell. At its one k-point, the perfect crystal's highest filled level lies 0.30 eV below the valence-band top.", "These numbers aren't settled, and are only for information. With the Fermi level at the valence-band top, the formation energy came out at 1.71 eV at a charge of +1 and 0.88 eV or less at 0. A bound isn't a run's energy, but that of the next charge with a weakly bound carrier added.", "The level (−1/−3) lies inside r²SCAN's own conduction band, and would leave the gap if it moved with that edge to HSE06's.", "The chemical potentials rest on energies at 0 K in r²SCAN+rVV10, by our DFT code, of the elements, the host and any competing phases, each relaxed within its symmetry and searched for lower magnetic states in small cells. Those phases were picked from lists of known and predicted crystals by earlier calculations and learned potentials' estimates, so one may have been missed. Unmeasured cells that seem to be only the host with a little of the guest weren't counted.", "At a charge of −3 it has moved so far that it is really an interstitial beside a vacancy."], "on HSE06": ["Our DFT code then relaxed the perfect cell and five of the defect's structures in HSE06, on the same lattice but without dispersion forces. The perfect cell's atoms moved by up to 0.03 Å, which gained 0.04 eV, and the defect's structures were given the same moves beforehand. The valence-band top and the gap of 0.47 eV are HSE06's by our DFT code for the crystal's own cell, whose atoms were relaxed likewise, but on a k-mesh and with its symmetry kept. That widened the gap by 0.04 eV.", "At each structure's end our DFT code searched for a lower electronic state, with the net spin free. The atoms were held in that search, so it can miss a state that is lower only once they have moved. At a charge of +1 it found a state 0.27 eV lower, with a net moment of 2.0 μB, which isn't counted, since a carrier is in a band or a wide orbital there, which gains too much by exchange with itself in so small a cell.", "With r²SCAN+rVV10, VASP also relaxed the states that are stable or nearly so in a larger supercell, of 95 atoms whose images lie 14.9 Å apart, and corrected them likewise. That changed their energies by +0.05 eV at −1, +0.08 eV at −2 and +0.25 eV at −3. In that cell they and the perfect crystal were last relaxed with four k-points in place of one, which by itself changed their energies by up to 0.16 eV. HSE06 wasn't run in that cell, and its energies at those charges are given the same changes. Any other charge takes the change of the nearest one that was repeated.", "As the Fermi level rises through the gap, the defect's charge goes from 0 to −1, then −2. (0/−1) isn't settled: at a charge of 0, a further hole may well be held like the one before it, but this method can't show by how much. (−1/−2) lies 0.47 eV above the valence-band top and 0.00 eV below the conduction-band bottom. It isn't known whether the defect can turn positive.", "Counting from the valence-band top, the study from r²SCAN+rVV10's energies, in HSE06's gap of 0.43 eV on r²SCAN's structure, has (0/−1) not settled; (−1/−3) at 0.42 eV.", "At a charge of −1, with two unpaired electrons and 71% of the atoms' spin on one Ni, it has 6 Te at 2.73 to 2.91 Å, where Sb had 6 Te at 2.99 to 3.16 Å. At a charge of −2, with one unpaired electron and 90% of the atoms' spin on one Ni, it has 6 Te at 2.67 to 3.33 Å, where Sb had 6 Te at 2.99 to 3.16 Å.", "At a charge of −3 it can rearrange, but the best such structure that was found misses being stable by 0.40 eV where it comes nearest: it has 2 Sb at 2.52 to 2.55 Å and 4 Te at 2.54 to 2.66 Å, where Sb had 6 Te at 2.99 to 3.16 Å (of which 3 Te are now 4.97 to 5.12 Å away), and lies 2.6 Å off the site.", "In HSE06 some of the charge is in a band at a charge of 0, so that state is left out.", "The defect's own relaxation in HSE06 gained 0.03 eV at +1, 0.03 eV at −1, 0.09 eV at −2 and 0.04 eV at −3.", "Where Ni has a partly filled d or f shell, its levels are less sure, since its starting structures and spins come from semilocal functionals, and a hybrid too can misplace such a shell. That near the conduction-band bottom, and at so high a charge, (−1/−2) may not lie in the gap at all, given the error of the correction for the cell's size.", "These further numbers aren't settled. A state at a charge of 0 isn't counted, since some of the charge is in a band. If it is counted, then by HSE06's own states, at +1, 0, −1, −2 and −3, (0/−1) lies 0.20 eV inside the valence band. The energy of so spread a hole depends on the cell. At its one k-point, the perfect crystal's highest filled level lies 0.29 eV below the valence-band top, and the hole gains up to 0.08 eV by exchange with itself."], "on DD-RSH-CAM": ["Our DFT code then relaxed the perfect cell and six of the defect's structures in DD-RSH-CAM, on the same lattice but without dispersion forces. The perfect cell's atoms moved by up to 0.01 Å, which gained 0.00 eV, and the defect's structures were given the same moves beforehand. The valence-band top and the gap of 0.28 eV are DD-RSH-CAM's by our DFT code for the crystal's own cell, whose atoms were relaxed likewise, but on a k-mesh and with its symmetry kept. That hardly changed the gap. DD-RSH-CAM's share of exact exchange falls from 100% at short range to 3% at long range, which is the inverse of the crystal's electronic permittivity, and is half way between at 0.4 Å.", "At each structure's end our DFT code searched for a lower electronic state, with the net spin free. The atoms were held in that search, so it can miss a state that is lower only once they have moved. At a charge of −2 it found a state 0.54 eV lower, with a net moment of 3.0 μB, which isn't counted, since a carrier is in a band or a wide orbital there, which gains too much by exchange with itself in so small a cell. At a charge of −3 it found a state 0.71 eV lower, with a net moment of 2.0 μB, which isn't counted, since a carrier is in a band or a wide orbital there, which gains too much by exchange with itself in so small a cell.", "At a charge of −3 the defect was also relaxed from the structure and spin that it has in HSE06, which didn't finish soundly.", "With r²SCAN+rVV10, VASP also relaxed the states that are stable or nearly so in a larger supercell, of 95 atoms whose images lie 14.9 Å apart, and corrected them likewise. That changed their energies by +0.05 eV at −1, +0.08 eV at −2 and +0.25 eV at −3. In that cell they and the perfect crystal were last relaxed with four k-points in place of one, which by itself changed their energies by up to 0.16 eV. DD-RSH-CAM wasn't run in that cell, and its energies at those charges are given the same changes. Any other charge takes the change of the nearest one that was repeated.", "As the Fermi level rises through the gap, the defect's charge goes from 0 to −1. (0/−1) isn't settled: at a charge of 0, a further hole may well be held like the one before it, but this method can't show by how much. It isn't known whether the defect can turn positive.", "Counting from the valence-band top, the study from r²SCAN+rVV10's energies, in HSE06's gap of 0.4 eV, has (0/−1) not settled; (−1/−3) at 0.42 eV. That puts (−1/−3) 0.01 eV below HSE06's conduction-band bottom.", "At a charge of −1, with two unpaired electrons and 89% of the atoms' spin on one Ni, it has 6 Te at 2.82 to 2.98 Å, where Sb had 6 Te at 2.99 to 3.17 Å.", "In DD-RSH-CAM some of the charge is in a band at a charge of +1 and 0, so those are left out.", "The defect's own relaxation in DD-RSH-CAM gained 0.12 eV at −1, 0.18 eV at −2 and 0.07 eV at −3.", "Where Ni has a partly filled d or f shell, its levels are less sure, since its starting structures and spins come from semilocal functionals, and a hybrid too can misplace such a shell.", "These further numbers aren't settled. A state at a charge of 0 isn't counted, since some of the charge is in a band. If it is counted, then by DD-RSH-CAM's own states, at +1, 0, −1, −2 and −3, (0/−1) lies 0.25 eV inside the valence band. The energy of so spread a hole depends on the cell. At its one k-point, the perfect crystal's highest filled level lies 0.30 eV below the valence-band top, and the hole gains up to 0.05 eV by exchange with itself."]}, "run_times": ["HSE06 single point, with a search for lower states, in our DFT code (50 atoms): 352 s on 8 vCPUs (AMD EPYC).", "HSE06 relaxation, with a search for lower states, in our DFT code, 6 runs (50 atoms): 427 to 4,515 s each on 8 vCPUs (Intel Xeon).", "HSE06 band edges of the host in our DFT code, 2 runs (5 atoms): 14 to 17 s each on 16 vCPUs (AMD EPYC, Intel Xeon).", "HSE06 relaxation of the host's own cell in our DFT code (5 atoms): 22 s on 8 vCPUs (Intel Xeon).", "DD-RSH-CAM single point, with a search for lower states, in our DFT code (50 atoms): 689 s on 8 vCPUs (Intel Xeon).", "DD-RSH-CAM relaxation, with a search for lower states, in our DFT code, 7 runs (50 atoms): 562 to 21,487 s each on 8 vCPUs (AMD EPYC, Intel Xeon).", "DD-RSH-CAM band edges of the host in our DFT code, 2 runs (5 atoms): 16 to 19 s each on 16 vCPUs (AMD EPYC, Intel Xeon).", "DD-RSH-CAM relaxation of the host's own cell in our DFT code (5 atoms): 43 s on 8 vCPUs (Intel Xeon).", "HSE06 single point of a reference in our DFT code, 2 runs (1 to 2 atoms): 64 to 94 s each on 8 vCPUs (AMD EPYC, Intel Xeon).", "r²SCAN+rVV10 single point, with a search for lower states, in our DFT code, 3 runs (50 atoms): 97 to 205 s each on 8 vCPUs (AMD EPYC, Intel Xeon).", "r²SCAN+rVV10 single point of a reference in our DFT code, 2 runs (1 to 2 atoms): 5 to 8 s each on 8 vCPUs (AMD EPYC, Intel Xeon)."]}